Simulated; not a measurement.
{"formula": "CaAuBi", "space_group": "F-43m", "property": "dilute substitutional solute", "of": {"solute": "Mn"}, "method": {"name": "r²SCAN+rVV10 supercell, relaxed in a fixed cell and corrected for its strain", "program": "dft", "known_error": "In pure non-magnetic metals, plain r²SCAN missed 22 measured heats of solution by 0.13 eV on average and up to 0.5, 32 changes of volume by 0.6 Å³ and up to 3.8, with transition metals' the worst, and 18 bindings with a vacancy by 0.07 eV and up to 0.2, and all three heats at saturation were 0.3 to 0.7 eV too high; no compound was checked."}, "notes": ["One atom of Mn took the place of one of Ca or Au or Bi in a supercell of 48 atoms that repeats every 11.9 Å, and the atoms were relaxed in the fixed cell. Each of three unlike sites was calculated.", "The values leave out spin–orbit coupling."], "caution": "The crystal's structure or ground state is in some doubt; see the notes after the results.", "values": {"replaces": "Ca", "heat_of_solution_from_its_element_eV": 0.06, "chemical_potential_of_the_replaced_atom_for_that_heat_from_its_element_eV": -2.34, "heat_of_solution_at_saturation_eV": null, "change_of_volume_Å3_per_solute_atom": -10.4, "solute_moment_μB": 4.4}, "structure": {"cell": {"a": 6.866}, "sites": [["Ca", "4a", 0, 0, 0], ["Au", "4c", 0.25, 0.25, 0.25], ["Bi", "4b", 0.5, 0.5, 0.5]], "relaxed_in": "r²SCAN+rVV10", "starting_structure": "a measured one from the Crystallography Open Database"}, "ground_state": {"method": "r²SCAN+rVV10", "program": "dft", "energy_above_hull_meV_per_atom": 0, "magnetic_order": "none"}, "notes_on_the_results": {"notes": ["With the Mn on Bi, a check fails. It seems to shift the Fermi level of so small a supercell, which can make its energy far too high. So any figure below for the heat at saturation is only as calculated, and doesn't count as a value.", "Its heat of solution on Ca is 0.06 eV, counted from antiferromagnetic δ-Mn (space group Im-3m, lower in r²SCAN+rVV10 than its usual form). That is for the growth of the host that favours the solute most, with a chemical potential, counted from the element at 0 K, of −2.34 eV for Ca, in equilibrium with elemental Bi and solid CaAu₄Bi from the Materials Project. The heat would be 1.09 eV on Au and 1.12 eV on Bi, in the growth that favours each. So those differences needn't be site preferences. The Mn prefers the site of Ca to that of Au by 1.49 eV where the host is grown poorest in Ca, the site of Ca to that of Au by 0.51 eV where it is poorest in Au, and the site of Ca to that of Bi by 0.18 eV where it is poorest in Bi. At saturation the heat on Ca is 0.70 eV, with chemical potentials, counted from the elements at 0 K, of −0.42 eV for Mn and −2.13 eV for Ca, in equilibrium with elemental Bi and solid MnAu from the Materials Project. The higher the heat at saturation, the less dissolves.", "With the Mn on Ca, relaxing moves the nearest atoms: 4 Au by 0.21 Å inwards; 6 Bi by under 0.01 Å. The Mn stays on the site, and as nearest neighbours has 4 Au at 2.77 Å and 6 Bi at 3.43 Å. By the cell's stress and the host's bulk modulus, each atom of Mn would shrink the crystal by 10.4 Å³, or 39% of a mean atom's volume. For the fixed cell's strain, 0.01 eV has been taken off its energy there. The Mn has a moment of 4.42 μB. A real solute's may fluctuate or be screened, which this calculation can't show, and its size and heat depend on it. The cell has a net moment of 4.97 μB, along the solute's.", "On Au the Mn would change the volume by +4.0 Å³, has a moment of 4.06 μB, and has 4 Bi at 2.87 Å and 4 Ca at 3.08 Å.", "No site between the atoms was calculated. Each cell was relaxed again after the Mn had been pushed 0.3 Å off its place, so that no symmetry could hold it. That gained no more than 0.02 eV. A lower form may still have been missed. Zero-point motion and the entropy of vibrations are left out.", "The remaining notes are on the crystal's structure and ground state.", "Learned potentials relaxed some other structures of this formula and put them higher, and DFT didn't calculate them, so one may still be lower."]}, "run_times": {"this_property": ["Choice of a supercell: 4 s on 16 vCPUs (AMD EPYC).", "r²SCAN+rVV10 single point, 3 runs (3 atoms, 2,000 k-points): 8 to 9 s each on 4 vCPUs (AMD EPYC), summing to 25 s.", "r²SCAN+rVV10 single point, 6 runs (48 atoms, spin-polarised): from 27 s (3×3×3 k-mesh) to 2.3 min (5×5×5 k-mesh) on 16 vCPUs (AMD EPYC), summing to 8.4 min.", "r²SCAN+rVV10 relaxation in a fixed cell, 12 runs (48 atoms, 3×3×3 k-mesh): from 22 s (5 steps) to 5.2 min (spin-polarised, 5 steps) on 16 vCPUs (AMD EPYC), summing to 20 min.", "Together these used 7.5 vCPU-hours.", "Its runs, timed or not, include those on the perfect crystal, but not any shared ones behind its elements' energies and its competing phases."]}}